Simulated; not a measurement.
{"formula": "CsBa2Fe2F11", "space_group": "I4/mmm", "property": "relaxed structure and formation energy", "method": {"name": "r²SCAN+U (U = 2.5 eV on Fe)", "program": "dft", "known_error": "On oxides and halides with a U in our tests, it missed measured formation enthalpies by 0.03 eV per atom and volumes by 1% on average. Its competing phases and elements may have used any of our builds. Put on one zero, their energies agreed within 0.13 meV per atom in nine of ten, but about one magnetic run in fifty ended in another state."}, "notes": ["A learned potential took the relaxation's first steps, and DFT finished it. No distortion of lower symmetry was looked for, except any that an order of spins or orbitals brings, so the crystal may be unstable against one.", "The hull is built from a list of measured and predicted phases of these elements, in the same method. Most of those were relaxed by a learned potential and then loosely by DFT, which in a few left the potential's cell as it was.", "The energies of the metals with a U, and of O₂, F₂ and Cl₂, each have a shift that is fitted to measured formation enthalpies.", "In our tests on fluorides of Cr and Co, the method favoured the metal's higher valence by about 0.2 eV per metal atom, which bears on the energy above the hull.", "A label such as F1 counts that element's sites, in the structure's order.", "The formation energy is relative to bcc Cs, bcc Ba, Fe's fitted energy and F₂'s fitted energy.", "Our list of phases has no other structure of this formula, so none was compared.", "In our tests on five chlorides and bromides, the gap in r²SCAN with a U was up to 1.5 eV too narrow. We have tested no fluoride, whose gap may be several eV too narrow.", "r²SCAN+U can choose the wrong magnetic order, or give one to a crystal that really has none."], "values": {"formation_energy_eV_per_atom": -3.333, "energy_above_hull_meV_per_atom": 0, "band_gap_eV": 3.8, "gap_is_direct": false, "least_direct_gap_eV": 3.81, "density_g_per_cm3": 4.33, "volume_Å3_per_atom": 17.45, "magnetic_order": "antiferromagnetic", "kind_of_order_is_decided_in_this_method": true, "net_moment_μB_per_formula_unit": 0.0, "dimensions_of_bonding": 3, "is_polar": false, "nearest_neighbours_Å": {"Fe–F": 1.93, "Ba–F": 2.78, "Cs–F": 3.12}, "neighbours": {"Cs": "8 F at 3.12 Å [distorted CsF₈ cube; 2 more F at 3.90 Å]", "Ba": "12 F (8 at 2.78 and 4 at 2.99 Å) [BaF₁₂ cuboctahedron]", "Fe": "6 F (5 at 1.93 and 1 at 1.96 Å) [FeF₆ octahedron, angles 85 to 95°]", "F1": "2 Fe at 1.93 Å (180° apart)", "F2": "1 Fe at 1.96 Å and 4 Ba at 2.99 Å", "F3": "1 Fe at 1.93 Å, 2 Ba at 2.78 Å and 1 Cs at 3.12 Å"}, "shortest_distances_of_other_pairs_Å": {"Ba–Fe": 3.58, "Fe–Fe": 3.86}, "lowest_mixture_of_other_formulas": [{"formula": "BaFeF5", "space_group": "P2_1/c", "share_of_atoms": 0.656, "formation_energy_eV_per_atom": -3.359, "structure_is_from": "the Materials Project"}, {"formula": "Cs2FeF5", "space_group": "Pnma", "share_of_atoms": 0.25, "formation_energy_eV_per_atom": -2.917, "structure_is_from": "the Materials Project"}, {"formula": "BaF2", "space_group": "Fm-3m", "share_of_atoms": 0.094, "formation_energy_eV_per_atom": -4.197, "structure_is_from": "the Materials Project"}], "energy_above_that_mixture_meV_per_atom": -6}, "structure": {"cell": {"a": 5.985, "c": 15.592}, "sites": [["Cs", "2a", 0, 0, 0], ["Ba", "4d", 0, 0.5, 0.25], ["Fe", "4e", 0, 0, 0.3761], ["F", "2b", 0, 0, 0.5], ["F", "4e", 0, 0, 0.2503], ["F", "16m", 0.2272, 0.2272, 0.3652]], "relaxed_in": "r²SCAN+U (U = 2.5 eV on Fe)", "before_relaxation": {"source": "a calculated one, made by putting other elements into a structure from the Materials Project or the Crystallography Open Database and relaxing it with the learned potential PET-OMat", "space_group": "I4/mmm", "cell": {"a": 6.133, "c": 15.667}, "sites": [["Cs", "2a", 0, 0, 0], ["Ba", "4d", 0, 0.5, 0.25], ["Fe", "4e", 0, 0, 0.375], ["F", "2b", 0, 0, 0.5], ["F", "4e", 0, 0, 0.2493], ["F", "16m", 0.2246, 0.2246, 0.3645]]}}, "notes_on_the_results": {"notes": ["Through its 12 F, Ba shares faces with 4 Ba and 4 Fe, and corners with 4 Ba. Through its 6 F, Fe shares faces with 4 Ba, and a corner with 1 Fe (Fe–F–Fe 180°). That count leaves out Cs.", "The relaxed crystal is itself among the listed phases, one built by analogy with a form of CsBa₂Cr₂F₁₁.", "Occupations of the d shells' natural orbitals, out of 1 for each spin, with U = 2.5 eV on Fe: Fe, majority 0.99 × 5 and minority 0.22, 0.21, 0.08 × 3.", "The band gap is indirect, from the zone-boundary point k = (0, 0, 1) to the zone-boundary point k = (0.5, 0.5, 0). The least direct gap lies at the zone-boundary point k = (0, 0, 1). Here k is in the reciprocal axes of the conventional cell."]}, "run_times": {"relaxation_and_ground_state": ["The learned potential PET-OMat, first guess at the structure, which DFT may not use (16 atoms): 8 s on 4 vCPUs (AMD EPYC).", "r²SCAN+U single point, 11 runs (spin-polarised): from 14 s (16 atoms, 4×4×4 k-mesh, light settings) to 47 s (16 atoms, 147 k-points) on 4 vCPUs (Intel Xeon), summing to 5.0 min.", "r²SCAN+U single point, 2 runs (32 atoms, 32 k-points, spin-polarised, light settings): 12 to 17 s each on 16 vCPUs (AMD EPYC).", "r²SCAN+U relaxation, 2 runs (16 atoms, 32 k-points, spin-polarised): 10 s (6 steps) and 14 s (4 steps) on 16 vCPUs.", "r²SCAN+U single point (16 atoms, 32 k-points, light settings): 24 s on 4 vCPUs (Intel Xeon).", "r²SCAN+U single point with band energies, 2 runs (16 atoms, 147 k-points, spin-polarised): 17 s (bands at 14 k-points) and 75 s (bands at 41 k-points) on 16 vCPUs (Intel Xeon).", "Together these used 61 vCPU-minutes."]}}